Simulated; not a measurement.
{"material": "amorphous Mo₅₅Ni₁₇Ti₁₇Co₁₁", "nominal_atomic_percent": {"Co": 11.0, "Mo": 55.0, "Ni": 17.0, "Ti": 17.0}, "how_its_cells_were_made": "The learned potential PET-OMat-S 1.0 cooled 6 melts of about 100 atoms (starting temperature 1900 to 2300 K) at 16 to 46 K/ps, with its pressure corrected to DFT's, to 45% of their starting temperature, and then to 300 K in a few ps. VASP, in r²SCAN at one k-point, with collinear spin from a ferromagnetic start, then relaxed each glass's atoms and volume at 0 K. So fast a quench leaves more disorder than a real glass has, and the composition may really crystallise or unmix.", "cell": "Number 6 of 6. One cell's values scatter about the glass's.", "atoms_in_the_cell": {"Co": 12, "Mo": 56, "Ni": 17, "Ti": 17}, "structure": {"method": "A learned potential's quench, relaxed in r²SCAN by VASP.", "cubic_cell_side_angstrom": 11.392, "positions_angstrom": {"Co": [[5.48, 10.17, 6.22], [4.0, 3.83, 0.74], [8.31, 5.07, 1.26], [1.08, 2.53, 8.6], [8.23, 3.46, 10.52], [5.51, 9.13, 4.0], [3.35, 1.74, 7.88], [4.01, 2.95, 3.06], [4.42, 6.06, 0.29], [7.44, 2.88, 1.51], [8.02, 5.85, 10.26], [2.03, 5.75, 5.03]], "Mo": [[4.93, 8.68, 10.2], [9.47, 7.98, 10.17], [3.23, 4.08, 9.71], [8.37, 6.15, 6.05], [0.94, 0.48, 0.22], [7.31, 8.28, 2.79], [10.64, 2.54, 4.69], [3.13, 9.62, 3.19], [6.86, 11.32, 1.91], [2.05, 8.46, 6.01], [2.8, 9.99, 10.98], [0.5, 7.33, 8.29], [6.49, 10.6, 8.86], [3.15, 1.5, 10.53], [5.79, 1.08, 6.67], [9.52, 8.39, 7.55], [4.91, 3.84, 7.69], [5.49, 1.88, 9.35], [0.59, 9.48, 1.49], [5.06, 9.45, 1.44], [8.26, 10.65, 6.81], [8.8, 1.41, 2.88], [7.39, 4.59, 8.22], [3.1, 5.39, 2.65], [9.34, 10.03, 2.71], [8.2, 1.81, 5.61], [7.48, 9.51, 0.07], [0.66, 9.98, 4.32], [10.33, 5.2, 11.17], [4.67, 8.33, 7.64], [1.55, 0.25, 8.66], [10.89, 3.79, 2.04], [4.73, 0.15, 3.77], [2.35, 9.1, 8.52], [3.18, 6.17, 7.41], [2.25, 0.76, 3.43], [10.26, 1.25, 7.31], [3.71, 2.09, 5.45], [7.94, 1.88, 8.34], [3.11, 10.82, 6.13], [2.79, 7.79, 1.08], [7.34, 10.89, 4.48], [8.96, 10.62, 9.22], [9.37, 8.9, 5.0], [9.75, 5.93, 8.39], [0.03, 10.09, 6.85], [11.25, 0.89, 2.78], [7.2, 7.86, 8.8], [1.96, 2.69, 1.55], [0.58, 7.54, 10.99], [1.75, 5.13, 0.3], [9.77, 10.81, 0.42], [2.96, 6.91, 9.86], [1.64, 3.45, 4.12], [5.27, 1.95, 1.17], [9.39, 3.9, 6.51]], "Ni": [[9.98, 0.02, 4.95], [3.48, 0.25, 1.37], [5.35, 6.07, 9.27], [5.23, 11.24, 10.99], [0.65, 3.06, 10.8], [5.81, 6.15, 6.78], [0.92, 5.04, 9.2], [0.24, 5.04, 6.79], [6.7, 4.02, 5.73], [4.95, 7.18, 2.53], [8.92, 6.58, 3.56], [10.58, 1.08, 9.84], [10.84, 8.02, 3.17], [4.09, 10.96, 8.72], [10.74, 5.02, 4.49], [6.45, 6.13, 4.34], [1.79, 7.65, 3.58]], "Ti": [[1.1, 1.16, 5.95], [4.34, 4.66, 5.0], [7.63, 1.05, 10.93], [6.62, 6.95, 0.34], [5.8, 4.78, 2.31], [6.2, 2.3, 3.93], [11.27, 7.1, 5.57], [4.19, 7.45, 4.89], [6.02, 4.18, 10.81], [9.43, 7.44, 1.24], [0.04, 9.87, 9.75], [0.46, 6.05, 2.43], [2.2, 3.8, 6.89], [9.93, 2.27, 0.48], [6.93, 8.25, 5.85], [8.46, 4.18, 3.7], [10.24, 3.45, 9.07]]}}, "density": {"method": "The volume that VASP's r²SCAN gave after the learned potential's quench.", "known_error": "Against 31 measured amorphous metals it was 3% high on average, and its root-mean-square error in a change was 9%.", "g_per_cm3": 8.86}}